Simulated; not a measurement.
{"material": "NiSi₂ on Ga₂AsP(001)", "family": "semiconductors under one contact", "design": {"semiconductor": "Ga2AsP", "face": "(001)", "contact": "NiSi2"}, "name": "NiSi₂ on Ga₂AsP(001)", "semiconductor": "Ga2AsP", "semiconductor_face": "(001)", "contact": "NiSi2", "contact_structure": "fluorite type", "contact_space_group": "Fm-3m", "spin": "none, so any magnetic order is left out", "terminating_element": null, "segregated_element": null, "method": "Periodic cells of alternating semiconductor and contact, each with two interfaces and its own orientation of the contact, which takes the strain. The learned potential PET-MAD chose each cell's endings and arrangement. Our DFT code then relaxed all but the semiconductor's middle in r²SCAN (PAW, 480 eV). A barrier joins r²SCAN's Fermi level to the bulk's HSE06 band edges through the electrostatic potential in that middle, with spin–orbit coupling in the valence edge. It and the interface energy are means of the cell's two interfaces. The interface energy is against the bulk semiconductor and the strained contact, whose strain energy is the learned potential's, at the chemical potentials given, which are in the middle of any range that is left free, and against the pure element for any added atoms. That with no reservoir has each cell at the potentials that favour it least, of those that the two crystals allow with the difference between the two mixed elements held as given. A relaxation has settled once its forces are under 0.12 eV/Å and the next step promises under 0.03 eV, or once they are under 0.35 eV/Å and two steps have gained under 0.03 eV.", "check_against_measurements": {"summary": "The calculated electron barriers were compared with 84 published values, for cleanly laid metals and a few silicides on 16 semiconductors, and their difference between two semiconductors under one contact was 0.42 eV off (root mean square), or 0.38 eV without two partly finished cases. Diamond, SiC, GaN and ZnO were then set aside, as their barriers had been 0.6 to 1.2 eV off in separate checks of changing the contact, and on the other eleven it was 0.30 eV off, against 0.58 eV for predicting none, with barriers that were 0.16 eV too low on average, and nearly 0.4 eV on ZnS, ZnTe and CdTe. The difference between two contacts on one III–V crystal was worse than predicting none, and so was that between two nitrides or other such compounds on Si or Ge. On Ge, counting a later comparison, six of the seven contacts that were calculated under 0.35 eV measure 0.49 to 0.60. The ordered alloys, InAs, GaSb, AlSb, AlP, BP, BAs, BeTe, CdSe, the polar faces of CdS, compound contacts on any of these but Si and Ge, hole barriers, interface energies and the effect of changing the face are unchecked.", "properties": {"electron barrier": {"bar": "missed, with an error in a change of 0.42 eV, against a bar of 0.40 and 1.50 for predicting no change, once two partly finished cases are counted", "least_change_taken_as_resolved": "0.45 eV"}}, "failed": {"a barrier's change between two contacts on one III–V crystal": "an error in a change of 0.22 eV, against a bar of 0.40 and 0.17 for predicting no change", "a barrier's change between two nitrides or other such compounds on Si or Ge": "an error in a change of 0.36 eV, against a bar of 0.40 and 0.26 for predicting no change"}}, "notes": ["with one cell, the barrier is that of the arrangement found, and another search could give a different one", "arsenic's chemical potential is against its layers as r²SCAN relaxed them, which lie much further apart than in grey arsenic", "every interface is clean and at 0 K; the search lets the outer 3 to 4 Å of each crystal mix, which for a reactive metal can take up most or all of the contact, as that may be only 11 Å thick", "the search is short and can miss the lowest arrangement, and the barriers have no image lowering or band bending", "the k-mesh is shifted to leave out the zone's centre, so states at a band's very edge aren't sampled; a negative barrier means that the Fermi level lies in the band, and its size is rough", "VASP supplied the band edges' small steps from the k-mesh to the true extrema, and the spin–orbit shift", "the two mixed elements' chemical potentials differ as the energies of formation of GaAs and GaP do, or as nearly as the contact allows", "Ga₂AsP is an ordered crystal, which stands for the alloy with equal parts"], "caution": "Some of these results are doubtful; see the notes after them.", "electron_barrier_eV": 1.36, "hole_barrier_eV": 0.45, "hse06_band_gap_eV": 1.81, "interface_energy_J_per_m2": 0.39, "interface_energy_with_no_reservoir_J_per_m2": 0.89, "values_are": "means over the cells", "cells_without_a_result": 0, "barrier_standard_error_eV": 0.14, "barrier_standard_error_is": "from the 0.14 eV by which such a contact's cells usually scatter", "chemical_potentials_against_the_elements_eV": {"Ga": -0.44, "As": -0.44, "P": -0.59, "Ni": -0.53, "Si": -0.26}, "cells": [{"contact_face": "(100)", "contact_strains_percent": [3.2, 3.2], "area_angstrom2": 61.8, "formula": "As20Ga36Ni24P20Si40", "electron_barrier_eV": 1.36, "hole_barrier_eV": 0.45, "interface_energy_J_per_m2": 0.39, "k_mesh": [4, 4, 1], "largest_force_eV_per_angstrom": 0.066, "relaxation_settled": true, "thickest_mixed_layer_angstrom": 0.0, "contact_atoms": 64, "contact_atoms_over_3.6_angstrom_from_the_semiconductors": 48, "structure_from_the_learned_potential": {"lattice_angstrom": [[7.861, 0.0, 0.0], [0.0, 7.861, 0.0], [1.97, 1.955, 40.486]], "species": ["Ni", "Ni", "Ni", "Ni", "Si", "Si", "Si", "Si", "Si", "Si", "Si", "Si", "Ni", "Ni", "Ni", "Ni", "P", "P", "P", "P", "Ga", "Ga", "Ga", "Ga", "As", "As", "As", "As", "Ga", "Ga", "Ga", "Ga", "P", "P", "P", "P", "Ga", "Ga", "Ga", "Ga", "As", "As", "As", "As", "Ga", "Ga", "Ga", "Ga", "P", "P", "P", "P", "Ga", "Ga", "Ga", "Ga", "As", "As", "As", "As", "Ga", "Ga", "Ga", "Ga", "P", "P", "P", "P", "Ga", "Ga", "Ga", "Ga", "As", "As", "As", "As", "Ga", "Ga", "Ga", "Ga", "P", "P", "P", "P", "Ga", "Ga", "Ga", "Ga", "As", "As", "As", "As", "Ni", "Ni", "Ni", "Ni", "Si", "Si", "Si", "Si", "Si", "Si", "Si", "Si", "Ni", "Ni", "Ni", "Ni", "Si", "Si", "Si", "Si", "Si", "Si", "Si", "Si", "Ni", "Ni", "Ni", "Ni", "Si", "Si", "Si", "Si", "Si", "Si", "Si", "Si", "Ni", "Ni", "Ni", "Ni", "Si", "Si", "Si", "Si", "Si", "Si", "Si", "Si"], "cartesian_positions_angstrom": [[-0.004, 3.93, -16.303], [3.927, 7.861, -16.303], [3.927, 3.93, -16.303], [-0.004, 7.861, -16.303], [5.894, 3.926, -14.95], [1.963, 3.926, -14.95], [5.894, 7.856, -14.95], [1.963, 7.856, -14.95], [3.926, 5.896, -14.925], [-0.004, 5.896, -14.925], [-0.004, 1.965, -14.925], [3.926, 1.965, -14.925], [5.892, 5.891, -13.781], [1.962, 5.891, -13.781], [5.892, 1.96, -13.781], [1.962, 1.96, -13.781], [5.895, 7.859, -12.518], [5.895, 3.928, -12.518], [1.964, 7.859, -12.517], [1.964, 3.928, -12.517], [-0.001, 7.856, -11.182], [-0.001, 3.926, -11.182], [3.929, 7.856, -11.182], [3.929, 3.926, -11.182], [3.932, 1.961, -9.741], [0.001, 1.96, -9.741], [0.001, 5.892, -9.741], [3.932, 5.892, -9.741], [1.967, 5.895, -8.308], [5.897, 5.895, -8.308], [1.967, 1.965, -8.308], [5.897, 1.965, -8.308], [5.895, -0.001, -6.954], [5.895, 3.929, -6.954], [1.965, 7.86, -6.954], [1.965, 3.929, -6.953], [0.0, 0.0, -5.61], [7.861, 3.931, -5.61], [3.93, 7.862, -5.61], [3.93, 3.931, -5.61], [0.0, 1.965, -4.171], [0.0, 5.896, -4.171], [3.93, 1.965, -4.171], [3.93, 5.896, -4.171], [5.896, 1.965, -2.731], [5.896, 5.896, -2.731], [1.965, 1.965, -2.731], [1.965, 5.896, -2.731], [5.896, 0.0, -1.39], [5.896, 3.931, -1.39], [1.965, 7.862, -1.39], [1.965, 3.931, -1.39], [0.0, 0.0, -0.048], [7.861, 3.931, -0.048], [3.93, 7.862, -0.048], [3.93, 3.931, -0.048], [0.0, 1.965, 1.39], [0.0, 5.896, 1.39], [3.93, 1.965, 1.39], [3.93, 5.896, 1.39], [5.896, 1.965, 2.83], [5.896, 5.896, 2.83], [1.965, 1.965, 2.83], [1.965, 5.896, 2.83], [5.896, 0.0, 4.172], [5.896, 3.931, 4.172], [1.965, 7.862, 4.172], [1.965, 3.931, 4.172], [0.0, 0.0, 5.513], [7.861, 3.931, 5.513], [3.93, 7.862, 5.513], [3.93, 3.931, 5.513], [-0.001, 1.965, 6.949], [-0.002, 5.896, 6.948], [3.929, 1.965, 6.948], [3.929, 5.896, 6.948], [1.964, 1.966, 8.391], [5.894, 5.896, 8.391], [1.964, 5.897, 8.391], [5.894, 1.966, 8.391], [1.962, 7.861, 9.735], [1.962, 3.93, 9.735], [5.893, 3.93, 9.735], [5.893, 7.86, 9.735], [3.927, 0.003, 11.082], [3.927, 3.934, 11.082], [-0.003, 0.003, 11.083], [-0.003, 3.934, 11.083], [3.929, 5.898, 12.524], [-0.001, 5.898, 12.524], [3.929, 1.968, 12.524], [-0.001, 1.968, 12.525], [1.963, 5.894, 13.945], [1.963, 1.963, 13.945], [5.893, 5.894, 13.945], [5.893, 1.963, 13.945], [1.962, 3.929, 15.074], [1.962, 7.86, 15.074], [5.892, 3.929, 15.074], [5.892, 7.86, 15.074], [-0.002, 5.891, 15.112], [-0.002, 1.96, 15.112], [3.929, 1.96, 15.112], [3.929, 5.891, 15.112], [-0.002, 3.923, 16.474], [-0.002, 7.854, 16.474], [3.928, 7.854, 16.474], [3.928, 3.923, 16.474], [-0.001, 1.959, 17.732], [-0.001, 5.89, 17.732], [3.929, 1.959, 17.732], [3.929, 5.89, 17.732], [1.965, 7.854, 17.698], [1.965, 3.924, 17.698], [5.895, 7.854, 17.699], [5.895, 3.924, 17.699], [5.896, 5.888, 19.032], [5.896, 1.957, 19.032], [1.965, 5.888, 19.032], [1.965, 1.957, 19.032], [5.896, 7.854, 20.322], [5.896, 3.923, 20.322], [1.965, 7.854, 20.322], [1.965, 3.923, 20.322], [0.001, 5.887, 20.322], [0.001, 1.957, 20.322], [3.932, 5.887, 20.322], [3.932, 1.957, 20.322], [3.931, 3.92, 21.617], [3.931, 7.851, 21.617], [0.001, 3.92, 21.617], [0.001, 7.851, 21.617], [3.931, 5.886, 22.908], [3.931, 1.956, 22.908], [0.001, 5.886, 22.908], [0.001, 1.956, 22.908], [5.897, 3.92, 22.948], [5.897, 7.851, 22.948], [1.966, 3.92, 22.948], [1.966, 7.851, 22.948]]}, "structure_relaxed_in_r2scan": {"lattice_angstrom": [[7.861, 0.0, 0.0], [0.0, 7.861, 0.0], [1.966, 1.96, 40.426]], "species": ["Ni", "Ni", "Ni", "Ni", "Si", "Si", "Si", "Si", "Si", "Si", "Si", "Si", "Ni", "Ni", "Ni", "Ni", "P", "P", "P", "P", "Ga", "Ga", "Ga", "Ga", "As", "As", "As", "As", "Ga", "Ga", "Ga", "Ga", "P", "P", "P", "P", "Ga", "Ga", "Ga", "Ga", "As", "As", "As", "As", "Ga", "Ga", "Ga", "Ga", "P", "P", "P", "P", "Ga", "Ga", "Ga", "Ga", "As", "As", "As", "As", "Ga", "Ga", "Ga", "Ga", "P", "P", "P", "P", "Ga", "Ga", "Ga", "Ga", "As", "As", "As", "As", "Ga", "Ga", "Ga", "Ga", "P", "P", "P", "P", "Ga", "Ga", "Ga", "Ga", "As", "As", "As", "As", "Ni", "Ni", "Ni", "Ni", "Si", "Si", "Si", "Si", "Si", "Si", "Si", "Si", "Ni", "Ni", "Ni", "Ni", "Si", "Si", "Si", "Si", "Si", "Si", "Si", "Si", "Ni", "Ni", "Ni", "Ni", "Si", "Si", "Si", "Si", "Si", "Si", "Si", "Si", "Ni", "Ni", "Ni", "Ni", "Si", "Si", "Si", "Si", "Si", "Si", "Si", "Si"], "cartesian_positions_angstrom": [[-0.002, 3.93, -16.308], [3.929, 7.86, -16.308], [3.929, 3.93, -16.308], [-0.002, 7.86, -16.308], [5.894, 3.931, -14.966], [1.964, 3.931, -14.966], [5.894, 7.862, -14.966], [1.964, 7.862, -14.966], [3.929, 5.895, -14.949], [-0.001, 5.895, -14.949], [-0.001, 1.964, -14.949], [3.929, 1.964, -14.949], [5.894, 5.896, -13.786], [1.964, 5.896, -13.786], [5.894, 1.965, -13.786], [1.964, 1.965, -13.786], [5.894, 7.861, -12.512], [5.894, 3.93, -12.512], [1.964, 7.861, -12.512], [1.964, 3.93, -12.512], [-0.001, 7.861, -11.192], [-0.001, 3.93, -11.192], [3.929, 7.861, -11.192], [3.929, 3.93, -11.192], [3.93, 1.965, -9.744], [-0.0, 1.965, -9.744], [-0.0, 5.896, -9.743], [3.93, 5.896, -9.743], [1.965, 5.896, -8.302], [5.895, 5.896, -8.302], [1.965, 1.965, -8.302], [5.895, 1.965, -8.302], [5.896, 0.0, -6.954], [5.896, 3.931, -6.954], [1.965, 7.862, -6.954], [1.965, 3.931, -6.954], [0.0, 0.0, -5.61], [7.861, 3.931, -5.61], [3.93, 7.862, -5.61], [3.93, 3.931, -5.61], [0.0, 1.965, -4.171], [0.0, 5.896, -4.171], [3.93, 1.965, -4.171], [3.93, 5.896, -4.171], [5.896, 1.965, -2.731], [5.896, 5.896, -2.731], [1.965, 1.965, -2.731], [1.965, 5.896, -2.731], [5.896, 0.0, -1.39], [5.896, 3.931, -1.39], [1.965, 7.862, -1.39], [1.965, 3.931, -1.39], [0.0, 0.0, -0.048], [7.861, 3.931, -0.048], [3.93, 7.862, -0.048], [3.93, 3.931, -0.048], [0.0, 1.965, 1.39], [0.0, 5.896, 1.39], [3.93, 1.965, 1.39], [3.93, 5.896, 1.39], [5.896, 1.965, 2.83], [5.896, 5.896, 2.83], [1.965, 1.965, 2.83], [1.965, 5.896, 2.83], [5.896, 0.0, 4.172], [5.896, 3.931, 4.172], [1.965, 7.862, 4.172], [1.965, 3.931, 4.172], [0.0, 0.0, 5.513], [7.861, 3.931, 5.513], [3.93, 7.862, 5.513], [3.93, 3.931, 5.513], [-0.001, 1.965, 6.957], [-0.001, 5.896, 6.957], [3.93, 1.965, 6.957], [3.93, 5.896, 6.957], [1.964, 1.964, 8.403], [5.895, 5.895, 8.403], [1.964, 5.895, 8.403], [5.895, 1.964, 8.403], [1.964, 7.86, 9.753], [1.964, 3.93, 9.753], [5.894, 3.93, 9.753], [5.894, 7.86, 9.753], [3.929, -0.002, 11.106], [3.929, 3.929, 11.106], [-0.002, -0.002, 11.106], [-0.002, 3.929, 11.106], [3.928, 5.894, 12.543], [-0.002, 5.894, 12.543], [3.928, 1.963, 12.543], [-0.002, 1.963, 12.543], [1.963, 5.892, 13.956], [1.963, 1.961, 13.956], [5.894, 5.892, 13.956], [5.894, 1.961, 13.956], [1.963, 3.926, 15.107], [1.963, 7.857, 15.107], [5.893, 3.926, 15.107], [5.893, 7.857, 15.107], [-0.002, 5.89, 15.141], [-0.002, 1.96, 15.141], [3.928, 1.96, 15.141], [3.928, 5.89, 15.141], [-0.002, 3.925, 16.483], [-0.002, 7.856, 16.483], [3.928, 7.856, 16.483], [3.928, 3.925, 16.483], [-0.002, 1.959, 17.741], [-0.002, 5.89, 17.741], [3.929, 1.959, 17.741], [3.929, 5.89, 17.741], [1.963, 7.855, 17.716], [1.963, 3.924, 17.716], [5.894, 7.855, 17.716], [5.894, 3.924, 17.716], [5.894, 5.89, 19.032], [5.894, 1.959, 19.032], [1.964, 5.89, 19.032], [1.964, 1.959, 19.032], [5.894, 7.855, 20.304], [5.894, 3.924, 20.304], [1.964, 7.855, 20.304], [1.964, 3.924, 20.304], [-0.001, 5.889, 20.303], [-0.001, 1.958, 20.303], [3.929, 5.889, 20.303], [3.929, 1.958, 20.303], [3.929, 3.924, 21.574], [3.929, 7.854, 21.574], [-0.001, 3.924, 21.574], [-0.001, 7.854, 21.574], [3.929, 5.889, 22.859], [3.929, 1.958, 22.859], [-0.001, 5.889, 22.859], [-0.001, 1.958, 22.859], [5.894, 3.924, 22.885], [5.894, 7.855, 22.885], [1.964, 3.924, 22.885], [1.964, 7.855, 22.885]]}}], "notes_on_the_results": {"notes": ["in cell 1 the two interfaces together are rich in the semiconductor's anions, as the search could choose among a face's endings and add atoms; a real contact with fewer to draw on could have another barrier", "the search could add or remove atoms at the chemical potentials given, as if from a reservoir, and the interface energy includes what that gained; had the two crystals been their only source, with pure elements left over or the alloy's proportions shifted, the same cells would give 0.89 J/m², or less if those elements reacted in turn", "along (001) this ordered alloy is a stack of pure planes, and the search tried only three of each face's four endings, so which parent compound's layer meets the contact, and a surplus of up to a plane, may come from that limit or from only a slight preference"]}, "run_times": ["structure search with the learned potential PET-MAD, 3 runs (139 to 163 atoms): 570 to 877 s each on 16 vCPUs (AMD EPYC).", "r²SCAN relaxation in our DFT code (140 atoms): 169 s on 16 vCPUs (Intel Xeon).", "r²SCAN single point in our DFT code (140 atoms): 706 s on 16 vCPUs (AMD EPYC)."]}